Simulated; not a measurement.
{"formula": "RaPr2PdO5", "space_group": "P4/mbm", "property": "refractive index and optical absorption", "method": {"name": "r²SCAN by independent particles, moved to HSE06's gap, without excitons, local fields, phonons or spin–orbit coupling", "program": "our DFT code", "known_error": "We have no test with 4f electrons held in the core, and in our tests on 54 other crystals with direct gaps over 1.2 eV, it missed the refractive index measured below the gap by 3% on average."}, "notes": ["The 4f electrons of Pr are held in the core, so every transition from or to them is missing, and the real crystal can absorb light below these onsets.", "If this gap lies between the filled and the empty d levels of Pd, excitations within that shell can absorb light far below it.", "The onsets share the error of HSE06's gap. We have no test on such crystals, and in our tests on nine compounds of Pd, Pt or Ir without moments, none an oxide, fluoride or chloride, HSE06 missed the measured gap by 0.3 eV on average, either way.", "Coordinates of k are in the reciprocal axes of the conventional cell.", "The remaining notes are on the crystal's structure and ground state.", "Nearly all the compounds of Ra from which the hull is built are copies of like elements' compounds, so a missing competing phase is likelier than usual.", "Pr is calculated as trivalent, with its 4f electrons held in the core, so their moment and levels are left out. Its PAW file is pslibrary's, regenerated with an added f projector that was set by agreement with VASP.", "Pr's filled 4f level can really lie above the anions' bands, and narrow the gap greatly.", "The gap in r²SCAN is usually too narrow, unless a real 4f level lies inside it.", "The ground state's values with spin–orbit coupling are our DFT code's without it, plus the changes that VASP finds in r²SCAN, since our DFT code can't add it with our PAW files that hold 4f electrons in the core."], "structure": {"cell": {"a": 6.86, "c": 5.977}, "sites": [["Ra", "2a", 0, 0, 0], ["Pr", "4h", 0.1729, 0.6729, 0.5], ["Pd", "2d", 0, 0.5, 0], ["O", "2b", 0, 0, 0.5], ["O", "8k", 0.3616, 0.8616, 0.2505]], "relaxed_in": "r²SCAN", "starting_structure": "a guess, made by putting other elements into another crystal's structure, with its cell estimated from like compounds, by learned potentials and a fit to DFT's volumes"}, "values": {"refractive_index_at_long_wavelengths": 2.17, "electronic_permittivity": 4.69, "refractive_index_at_589_nm": 2.22, "refractive_index_at_589_nm_by_polarisation": {"across c": 2.2, "along c": 2.27}, "birefringence_at_long_wavelengths": 0.058, "birefringence_at_589_nm": 0.072, "abbe_number": 28, "onset_of_direct_absorption_at_1_per_μm_eV": 4.12, "onset_above_band_gap_eV": 0.09, "onset_of_direct_absorption_at_10_per_μm_eV": 4.29, "direct_absorption_at_589_nm_per_μm": 0, "efficiency_of_an_ideal_solar_cell_0.5_μm_thick_by_direct_absorption_percent": 0.0}, "ground_state": {"method": "r²SCAN", "program": "our DFT code", "energy_above_hull_meV_per_atom": 0, "magnetic_order_without_4f_moments": "none"}, "notes_on_the_results": {"notes": ["Every transition is moved up by 1.44 eV, which makes the least direct gap 4.12 eV, as in HSE06. The band gap in HSE06 is 4.03 eV, and without phonons nothing is absorbed between the two.", "The transition across r²SCAN's least direct gap, at a point near k = (0.29, 0.25, 0.5), is weak: its Kane energy 2|p|²/m is 0.27 eV, as a mean over polarisations (0.00 across c and 0.80 along c). The first transition at that point whose mean Kane energy is 1 eV or more lies 2.19 eV higher.", "The polarisations' onsets lie close together: their spread, from where one reaches 1 per μm to where all do, is 0.06 eV.", "Up to 11 eV, the mean ε₂, smoothed by 0.1 eV, has peaks of 1.4 at 4.5 eV, 6.2 at 6.2 eV, 6.8 at 7.1 eV and 6.1 at 9.8 eV."]}, "run_times": {"this_property": ["Our DFT code, HSE06 single point with band energies (18 atoms, 36 k-points, bands at 5 k-points): 4.8 min on 32 vCPUs (Intel Xeon).", "Our DFT code, r²SCAN single point with independent-particle optics, 2 runs (18 atoms, 54 k-points): 28 s (1 k-point for the optics, 70 empty bands) and 8.6 min (99 empty bands, k·p interpolation between the k-points) on 4 vCPUs (Intel Xeon).", "Together these used 3.2 vCPU-hours."]}}